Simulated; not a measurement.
{"series": "Crystals in Pm-3m with 1 Zr and 3 X in the primitive cell: Hall coefficients", "what_changes": "the element X, and at times its site or the structure's type", "about": "These values are gathered from the members' own records, and the series may have further members that aren't given here. A pair of members is compared in the methods that have both. The methods disagree on it if two put it in opposite orders, each by more than any stated margin, and it's otherwise too close to tell if one is within that margin. Signs are counted likewise. A percentage is null where the mean size is within the margin. Agreement between methods doesn't show that they're right.", "quantities": [{"quantity": "the mean weak-field Hall coefficient at 295 K, for equal mean free paths, in 1e-10 m³/C", "methods_and_checks": ["Plane-wave PAW DFT, on perfect crystals at zero pressure, some of which may really be disordered, or stable only at another pressure or temperature. The main method is r²SCAN. Every method takes the main one's 0 K lattice. The transport is semiclassical, and the scattering isn't calculated: all states are assumed to have equal paths. The mean is a third of the Hall tensor's trace, and is negative for electrons. Our Hall coefficients missed their lab check, which was fixed beforehand for equal paths. In 15 nonmagnetic compounds at room temperature, two of them silicides and none an aluminide, the main method's differed from the measured ones by a median 59%, with one sign wrong, and 5 of 14 elements' signs were wrong too. For equal times the compounds' differed by 57%, with no sign wrong. With the phonons' own scattering they differed by 39%, with no sign wrong, in the 14 that gave a value. Most of the measurements are of films or were read off figures, and three doubtful ones were left out. Other studies of three of our worst misses, which we looked for only afterwards, differ from those used by up to tenfold and lie nearer to ours, so these figures may overstate our errors up to twofold."], "members": [{"member": "Al3Zr (Pm-3m)", "r²SCAN": -2.42, "PBEsol": -2.42, "LAK": -2.46, "HSE06": -2.45, "r²SCAN with spin–orbit coupling": -2.43}, {"member": "ZrRh3 (Pm-3m)", "r²SCAN": 1.15, "PBEsol": 1.29, "LAK": 1.07, "HSE06": 1.36, "r²SCAN with spin–orbit coupling": 1.21}, {"member": "ZrIr3 (Pm-3m)", "note": "In HSE06 the program warned of a possible lower state, with a gap or unpaired spins, though true metals can get that warning too. None was searched for.", "r²SCAN": 1.65, "PBEsol": 1.64, "LAK": 1.77, "HSE06": 2.32, "r²SCAN with spin–orbit coupling": 1.65}, {"member": "ZrPt3 (Pm-3m)", "note": "The mean Hall coefficient's sign depends on the scattering: r²SCAN's for equal paths is the opposite of that for equal times and the phonons' own scattering in r²SCAN, PBEsol and RPBE, and so may be wrong.", "r²SCAN": -31.3, "PBEsol": -31.7, "LAK": -30.6, "HSE06": -19.8, "r²SCAN with spin–orbit coupling": -33.9}, {"member": "ZrHg3 (Pm-3m)", "note": "In HSE06 the program warned of a possible lower state, with a gap or unpaired spins, though true metals can get that warning too. None was searched for. Its lattice has imaginary harmonic phonons at 295 K in r²SCAN, PBEsol and RPBE, of up to 4.8i meV. Whether the real crystal keeps this structure wasn't calculated. The mean Hall coefficient's sign depends on the scattering: r²SCAN's for equal paths is the opposite of that for equal times, and so may be wrong.", "r²SCAN": 1.97, "PBEsol": 2.03, "LAK": 1.81, "HSE06": 1.84, "r²SCAN with spin–orbit coupling": 0.475}], "agreement": {"margin": 0.05, "all methods": {"on_each_member's_sign": {"agree": 5, "disagree": 0}, "on_each_pair's_order": {"agree": 8, "disagree": 2}}, "PBEsol against r²SCAN": {"on_each_member's_sign": {"agree": 5, "disagree": 0}, "on_each_pair's_order": {"agree": 10, "disagree": 0}, "mean_difference": -0.042, "mean_absolute_difference_as_percent_of_the_mean_size": 1.6, "mean_absolute_difference_in_changes_between_members_as_percent_of_their_mean_size": 1.6}, "LAK against r²SCAN": {"on_each_member's_sign": {"agree": 5, "disagree": 0}, "on_each_pair's_order": {"agree": 9, "disagree": 0, "too_close_to_tell": 1}, "mean_difference": 0.108, "mean_absolute_difference_as_percent_of_the_mean_size": 2.9, "mean_absolute_difference_in_changes_between_members_as_percent_of_their_mean_size": 2.7}, "HSE06 against r²SCAN": {"on_each_member's_sign": {"agree": 5, "disagree": 0}, "on_each_pair's_order": {"agree": 9, "disagree": 1}, "mean_difference": 2.44, "mean_absolute_difference_as_percent_of_the_mean_size": 32.6, "mean_absolute_difference_in_changes_between_members_as_percent_of_their_mean_size": 33.9}, "r²SCAN with spin–orbit coupling against r²SCAN": {"on_each_member's_sign": {"agree": 5, "disagree": 0}, "on_each_pair's_order": {"agree": 8, "disagree": 2}, "mean_difference": -0.809, "mean_absolute_difference_as_percent_of_the_mean_size": 10.8, "mean_absolute_difference_in_changes_between_members_as_percent_of_their_mean_size": 9.7}}}, {"quantity": "the mean weak-field Hall coefficient at 295 K, for equal relaxation times, in 1e-10 m³/C", "methods_and_checks": ["Plane-wave PAW DFT, on perfect crystals at zero pressure, some of which may really be disordered, or stable only at another pressure or temperature. The main method is r²SCAN. Every method takes the main one's 0 K lattice. The transport is semiclassical, and the scattering isn't calculated: all states are assumed to have equal times. The mean is a third of the Hall tensor's trace, and is negative for electrons. Our Hall coefficients missed their lab check, which was fixed beforehand for equal paths. In 15 nonmagnetic compounds at room temperature, two of them silicides and none an aluminide, the main method's differed from the measured ones by a median 59%, with one sign wrong, and 5 of 14 elements' signs were wrong too. For equal times the compounds' differed by 57%, with no sign wrong. With the phonons' own scattering they differed by 39%, with no sign wrong, in the 14 that gave a value. Most of the measurements are of films or were read off figures, and three doubtful ones were left out. Other studies of three of our worst misses, which we looked for only afterwards, differ from those used by up to tenfold and lie nearer to ours, so these figures may overstate our errors up to twofold."], "members": [{"member": "Al3Zr (Pm-3m)", "r²SCAN": -2.13, "PBEsol": -2.11, "LAK": -2.17, "HSE06": -2.12, "r²SCAN with spin–orbit coupling": -2.15}, {"member": "ZrRh3 (Pm-3m)", "r²SCAN": 1.81, "PBEsol": 1.85, "LAK": 1.82, "HSE06": 1.97, "r²SCAN with spin–orbit coupling": 1.85}, {"member": "ZrIr3 (Pm-3m)", "note": "In HSE06 the program warned of a possible lower state, with a gap or unpaired spins, though true metals can get that warning too. None was searched for.", "r²SCAN": 2.27, "PBEsol": 2.02, "LAK": 2.47, "HSE06": 3.17, "r²SCAN with spin–orbit coupling": 2.32}, {"member": "ZrPt3 (Pm-3m)", "note": "The mean Hall coefficient's sign depends on the scattering: r²SCAN's for equal paths is the opposite of that for equal times and the phonons' own scattering in r²SCAN, PBEsol and RPBE, and so may be wrong.", "r²SCAN": 24.7, "PBEsol": 24.4, "LAK": 24.6, "HSE06": 25.5, "r²SCAN with spin–orbit coupling": 28.2}, {"member": "ZrHg3 (Pm-3m)", "note": "In HSE06 the program warned of a possible lower state, with a gap or unpaired spins, though true metals can get that warning too. None was searched for. Its lattice has imaginary harmonic phonons at 295 K in r²SCAN, PBEsol and RPBE, of up to 4.8i meV. Whether the real crystal keeps this structure wasn't calculated. The mean Hall coefficient's sign depends on the scattering: r²SCAN's for equal paths is the opposite of that for equal times, and so may be wrong.", "r²SCAN": -2.63, "PBEsol": -2.44, "LAK": -2.53, "HSE06": -2.29, "r²SCAN with spin–orbit coupling": -5.69}], "agreement": {"margin": 0.05, "all methods": {"on_each_member's_sign": {"agree": 5, "disagree": 0}, "on_each_pair's_order": {"agree": 10, "disagree": 0}}, "PBEsol against r²SCAN": {"on_each_member's_sign": {"agree": 5, "disagree": 0}, "on_each_pair's_order": {"agree": 10, "disagree": 0}, "mean_difference": -0.06, "mean_absolute_difference_as_percent_of_the_mean_size": 2.4, "mean_absolute_difference_in_changes_between_members_as_percent_of_their_mean_size": 2.2}, "LAK against r²SCAN": {"on_each_member's_sign": {"agree": 5, "disagree": 0}, "on_each_pair's_order": {"agree": 10, "disagree": 0}, "mean_difference": 0.034, "mean_absolute_difference_as_percent_of_the_mean_size": 1.3, "mean_absolute_difference_in_changes_between_members_as_percent_of_their_mean_size": 1.3}, "HSE06 against r²SCAN": {"on_each_member's_sign": {"agree": 5, "disagree": 0}, "on_each_pair's_order": {"agree": 10, "disagree": 0}, "mean_difference": 0.442, "mean_absolute_difference_as_percent_of_the_mean_size": 6.6, "mean_absolute_difference_in_changes_between_members_as_percent_of_their_mean_size": 4.1}, "r²SCAN with spin–orbit coupling against r²SCAN": {"on_each_member's_sign": {"agree": 5, "disagree": 0}, "on_each_pair's_order": {"agree": 10, "disagree": 0}, "mean_difference": 0.102, "mean_absolute_difference_as_percent_of_the_mean_size": 19.9, "mean_absolute_difference_in_changes_between_members_as_percent_of_their_mean_size": 22.3}}}, {"quantity": "the mean weak-field Hall coefficient at 295 K, for the phonons' own scattering, in 1e-10 m³/C", "methods_and_checks": ["Plane-wave PAW DFT, on perfect crystals at zero pressure, some of which may really be disordered, or stable only at another pressure or temperature. The main method is r²SCAN. The linearised Boltzmann equation was solved at 295 K, at each functional's own 0 K lattice and without spin–orbit coupling, with harmonic phonons and their couplings from density-functional perturbation theory. It leaves out thermal expansion, anharmonicity, defects and all other scattering. The mean is a third of the Hall tensor's trace, and is negative for electrons. Our Hall coefficients missed their lab check, which was fixed beforehand for equal paths. In 15 nonmagnetic compounds at room temperature, two of them silicides and none an aluminide, the main method's differed from the measured ones by a median 59%, with one sign wrong, and 5 of 14 elements' signs were wrong too. For equal times the compounds' differed by 57%, with no sign wrong. With the phonons' own scattering they differed by 39%, with no sign wrong, in the 14 that gave a value. Most of the measurements are of films or were read off figures, and three doubtful ones were left out. Other studies of three of our worst misses, which we looked for only afterwards, differ from those used by up to tenfold and lie nearer to ours, so these figures may overstate our errors up to twofold."], "members": [{"member": "Al3Zr (Pm-3m)", "r²SCAN": -1.12, "PBEsol": -1.26, "RPBE": -1.46}, {"member": "ZrRh3 (Pm-3m)", "r²SCAN": 2.38, "PBEsol": 2.47, "RPBE": 2.5}, {"member": "ZrIr3 (Pm-3m)", "note": "In HSE06 the program warned of a possible lower state, with a gap or unpaired spins, though true metals can get that warning too. None was searched for.", "r²SCAN": 3.76, "PBEsol": 3.62, "RPBE": 3.83}, {"member": "ZrPt3 (Pm-3m)", "r²SCAN": 36.0, "PBEsol": 39.4, "RPBE": 38.7}, {"member": "ZrHg3 (Pm-3m)", "note": "In HSE06 the program warned of a possible lower state, with a gap or unpaired spins, though true metals can get that warning too. None was searched for. Its lattice has imaginary harmonic phonons at 295 K in r²SCAN, PBEsol and RPBE, of up to 4.8i meV. Whether the real crystal keeps this structure wasn't calculated. There's no value in r²SCAN, PBEsol and RPBE."}], "agreement": {"margin": 0.05, "all methods": {"on_each_member's_sign": {"agree": 4, "disagree": 0}, "on_each_pair's_order": {"agree": 6, "disagree": 0}}, "PBEsol against r²SCAN": {"on_each_member's_sign": {"agree": 4, "disagree": 0}, "on_each_pair's_order": {"agree": 6, "disagree": 0}, "mean_difference": 0.802, "mean_absolute_difference_as_percent_of_the_mean_size": 8.7, "mean_absolute_difference_in_changes_between_members_as_percent_of_their_mean_size": 9.6}, "RPBE against r²SCAN": {"on_each_member's_sign": {"agree": 4, "disagree": 0}, "on_each_pair's_order": {"agree": 6, "disagree": 0}, "mean_difference": 0.638, "mean_absolute_difference_as_percent_of_the_mean_size": 7.5, "mean_absolute_difference_in_changes_between_members_as_percent_of_their_mean_size": 8.1}}}, {"quantity": "the transverse magnetoresistance at 295 K, in 10 T and for a path of 10 nm, in %", "methods_and_checks": ["Plane-wave PAW DFT, on perfect crystals at zero pressure, some of which may really be disordered, or stable only at another pressure or temperature. The main method is r²SCAN. Every method takes the main one's 0 K lattice. The transport is semiclassical, and the scattering isn't calculated: all states are assumed to have equal paths. It's a mean over three axes at right angles, and has no lab check."], "members": [{"member": "Al3Zr (Pm-3m)", "r²SCAN": 1.0, "PBEsol": 1.0, "LAK": 1.1, "HSE06": 1.1, "r²SCAN with spin–orbit coupling": 1.0}, {"member": "ZrRh3 (Pm-3m)", "r²SCAN": 0.4, "PBEsol": 0.51, "LAK": 0.36, "HSE06": 0.3, "r²SCAN with spin–orbit coupling": 0.29}, {"member": "ZrIr3 (Pm-3m)", "note": "In HSE06 the program warned of a possible lower state, with a gap or unpaired spins, though true metals can get that warning too. None was searched for.", "r²SCAN": 0.7, "PBEsol": 0.8, "LAK": 0.76, "HSE06": 0.47, "r²SCAN with spin–orbit coupling": 0.54}, {"member": "ZrPt3 (Pm-3m)", "r²SCAN": 1.2, "PBEsol": 1.2, "LAK": 1.2, "HSE06": 0.94, "r²SCAN with spin–orbit coupling": 1.3}, {"member": "ZrHg3 (Pm-3m)", "note": "In HSE06 the program warned of a possible lower state, with a gap or unpaired spins, though true metals can get that warning too. None was searched for. Its lattice has imaginary harmonic phonons at 295 K in r²SCAN, PBEsol and RPBE, of up to 4.8i meV. Whether the real crystal keeps this structure wasn't calculated.", "r²SCAN": 2.3, "PBEsol": 2.3, "LAK": 2.2, "HSE06": 2.2, "r²SCAN with spin–orbit coupling": 0.78}], "agreement": {"margin": 0.01, "all methods": {"on_each_member's_sign": {"agree": 5, "disagree": 0}, "on_each_pair's_order": {"agree": 7, "disagree": 3}}, "PBEsol against r²SCAN": {"on_each_member's_sign": {"agree": 5, "disagree": 0}, "on_each_pair's_order": {"agree": 10, "disagree": 0}, "mean_difference": 0.042, "mean_absolute_difference_as_percent_of_the_mean_size": 3.8, "mean_absolute_difference_in_changes_between_members_as_percent_of_their_mean_size": 7.4}, "LAK against r²SCAN": {"on_each_member's_sign": {"agree": 5, "disagree": 0}, "on_each_pair's_order": {"agree": 10, "disagree": 0}, "mean_difference": 0.004, "mean_absolute_difference_as_percent_of_the_mean_size": 5.4, "mean_absolute_difference_in_changes_between_members_as_percent_of_their_mean_size": 11.6}, "HSE06 against r²SCAN": {"on_each_member's_sign": {"agree": 5, "disagree": 0}, "on_each_pair's_order": {"agree": 9, "disagree": 1}, "mean_difference": -0.118, "mean_absolute_difference_as_percent_of_the_mean_size": 14.1, "mean_absolute_difference_in_changes_between_members_as_percent_of_their_mean_size": 19.8}, "r²SCAN with spin–orbit coupling against r²SCAN": {"on_each_member's_sign": {"agree": 5, "disagree": 0}, "on_each_pair's_order": {"agree": 8, "disagree": 2}, "mean_difference": -0.338, "mean_absolute_difference_as_percent_of_the_mean_size": 33.8, "mean_absolute_difference_in_changes_between_members_as_percent_of_their_mean_size": 79.1}}}]}